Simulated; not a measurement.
{"formula": "CsO2", "space_group": "I4/mmm", "property": "relaxed structure and ground state", "method": {"name": "vdW-DF3-opt2", "program": "VASP 6.6.1", "in_general": "The crystal is relaxed with density functional theory in VASP, a plane-wave PAW code, using vdW-DF3-opt2, a nonlocal van der Waals functional, with spin. DFT starts from a learned potential's guess (PET-MAD or PET-OMat) where that lies near the starting structure, and from the starting structure too where the guess goes far. A few collinear magnetic orders are tried wherever a moment survives, and the relaxation keeps the starting symmetry unless such an order lowers it. All this is at 0 K, for perfectly ordered crystals, without zero-point energy, spin–orbit coupling or a Hubbard U. VASP gives the energies, forces and stresses, and our own optimiser moves the atoms and the cell, with the stress corrected for the finite cutoff.", "caveats": ["The ground state's runs didn't search the filling of the open d or f shell, so a state of lower energy, perhaps with a gap, may have been missed."]}, "structure": {"cell": {"a": 4.329, "c": 7.215}, "sites": [["Cs", "2a", 0, 0, 0], ["O", "4e", 0, 0, 0.407]], "relaxed_in": "vdW-DF3-opt2", "starting_structure": "a calculated one from the Materials Project", "before_relaxation": {"space_group": "I4/mmm", "cell": {"a": 4.366, "c": 7.254}, "sites": [["Cs", "2a", 0, 0, 0], ["O", "4e", 0, 0, 0.4077]]}}, "values": {"volume_Å3_per_atom": 22.53, "density_g_per_cm3": 4.05, "formation_energy_eV_per_atom": -1.033, "band_gap_eV": 0.0, "magnetic_order": "ferromagnetic", "net_spin_moment_μB_per_formula_unit": 1.0, "largest_atomic_spin_moment_μB": 0.32}, "notes_on_the_results": {"notes": ["Relaxed CsO₂: space group I4/mmm, 3 atoms in the primitive cell, 22.53 Å³ per atom, 4.05 g/cm³", "Neighbours: Cs has 10 O (2 at 2.94 and 8 at 3.13 Å). O has 1 O at 1.34 Å and 5 Cs (1 at 2.94 and 4 at 3.13 Å).", "Formation energy: −1.033 eV per atom, from bcc Cs (space group Im-3m) and O₂ molecules.", "Magnetism: ferromagnetic, with a net moment of 1.00 μB per formula unit (μ₀M = 0.172 T). The moments within atomic spheres, whose radii are about 0.4 of each atom's shortest bond and so grow with it, are O 0.32 μB.", "This is the lowest state found from six collinear starts. On the structure relaxed from parallel spins, rougher runs with fewer k-points give the states these energies in meV per O, by the share of O–O pairs that are opposed: parallel, 0; half at 3.81 Å, half at 4.33 Å and 3/5 at 7.21 Å, +18.5; half at 3.81 Å, all at 4.33 Å and 2/5 at 7.21 Å, +28; all at 3.81 Å, none at 4.33 Å and 4/5 at 7.21 Å, +44. With each relaxed and with the full k-points, the best other state lies 8.1 meV per O higher. The list leaves out further states, from +59 up.", "Band gap (vdW-DF3-opt2): none, so it is a metal. The density of states at the Fermi level, averaged over about 0.1 eV, is 1.17 per eV per atom. Its spin polarisation is 100%, in favour of the minority spin. It is a half-metal: the majority spin has a gap of 4.35 eV, with the Fermi level 0.81 eV above the gap's lower edge. But its O₂ or O₃ groups have unpaired electrons, which vdW-DF3-opt2 spreads into a band. The superoxides of K, Rb and Cs are really insulators (Kováčik et al., 2012, arXiv:1206.1423), and this crystal may well be one too."]}, "run_times": {"this_calculation": ["VASP, vdW-DF3-opt2 single point, 10 runs: from 15 s (3 atoms, 6×6×6 k-mesh, spin-polarised, light settings) to 9.4 min (12 atoms, 128 k-points, spin-polarised, light settings) on 16 vCPUs, summing to 19 min.", "The learned potential PET-OMat, finite-difference Hessian to precondition DFT's relaxation, 4 runs: from 11 s (3 atoms) to 12 s (6 atoms) on 4 vCPUs (AMD EPYC), summing to 46 s.", "VASP, vdW-DF3-opt2 relaxation, 4 runs (spin-polarised): from 91 s (3 atoms, 7×7×7 k-mesh, 4 steps) to 7.7 min (6 atoms, 144 k-points, 6 steps) on 16 vCPUs, summing to 17 min.", "VASP, vdW-DF3-opt2 single point with band energies (3 atoms, 12×12×12 k-mesh, bands at 166 k-points, spin-polarised): 93 s on 16 vCPUs (AMD EPYC).", "Together these used 9.9 vCPU-hours."]}}